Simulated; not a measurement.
{"formula": "Ba3Dy2P4S16", "space_group": "Pbcn", "property": "the band gap in the modified Becke–Johnson potential, a semilocal stand-in for a hybrid", "method": {"name": "the mBJ potential, starting from the crystal as relaxed in r²SCAN", "program": "VASP 6.6.1", "run_in": "mBJ", "in_general": "Tran and Blaha's potential (2009) is made for gaps. It is self-consistent on the ground state's structure and magnetic order, without spin–orbit coupling. In our tests against measured gaps, it erred by 0.2 eV without bias for 29 common s–p semiconductors, where r²SCAN was 0.55 too low. mBJ averaged 0.7 too low for wide-gap insulators, 0.4 for empty d shells and 1.3 for copper(I). Open d shells can be far off. VASP gives the potential and its levels, and our own scripts find the band edges.", "caveats": ["The authors of mBJ fitted its two parameters to the measured band gaps of 23 solids, and this crystal may have been among them.", "Our PAW files hold the 4f electrons of Dy in the core, as those of a trivalent ion, so its 4f moments and levels are left out unless a method treats that shell by name."]}, "structure": {"cell": {"a": 19.276, "b": 10.348, "c": 12.7}, "sites": [["Ba", "4c", 0, 0.117, 0.25], ["Ba", "8d", 0.2271, 0.2106, 0.6083], ["Dy", "8d", 0.0733, 0.372, 0.8875], ["P", "8d", 0.1025, 0.4954, 0.1399], ["P", "8d", 0.131, 0.0632, 0.9515], ["S", "8d", 0.0166, 0.388, 0.0992], ["S", "8d", 0.0322, 0.1201, 0.9149], ["S", "8d", 0.0685, 0.3206, 0.6696], ["S", "8d", 0.1469, 0.07, 0.1121], ["S", "8d", 0.15, 0.1145, 0.3941], ["S", "8d", 0.1517, 0.4341, 0.2694], ["S", "8d", 0.1673, 0.4949, 0.5144], ["S", "8d", 0.1915, 0.2087, 0.8861]], "relaxed_in": "r²SCAN", "starting_structure": "a measured one from the Crystallography Open Database"}, "values": {"band_gap_in_mBJ_in_eV": 3.12, "excess_of_the_least_direct_gap_over_the_band_gap_in_mBJ_in_eV": 0}, "notes_on_the_results": {"notes": ["Band gap in mBJ, by VASP, on the structure that r²SCAN gave: 3.12 eV, direct, at a point near k = (0, 0, 0.17). Here k is in the reciprocal axes of the conventional cell.", "The potential's strength c, which follows from the cell's mean of |∇ρ|/ρ, is 1.27. Becke and Johnson's own potential has c = 1.", "Band gap in r²SCAN itself, by our DFT code in the ground state: 2.74 eV, indirect, from Γ to a point near k = (0.03, 0.27, 0.27)."]}, "run_times": {"this_calculation": ["VASP, mBJ ground state and band-edge search (100 atoms, 4 k-points): 5.3 h on 60 vCPUs (AMD EPYC)."]}}